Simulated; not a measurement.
{"series": "Si in place of Ni at the grain boundaries of NiAl (CsCl type)", "what_changes": "the boundary", "about": "These values are gathered from the members' own records, and the series may have further members that aren't given here. A pair of members is compared in the methods that have both. The methods disagree on it if two put it in opposite orders, each by more than any stated margin, and it's otherwise too close to tell if one is within that margin. Signs are counted likewise. A percentage is null where the mean size is within the margin. Agreement between methods doesn't show that they're right.", "quantities": [{"quantity": "segregation energy, in eV: the guest's lowest form at the boundary less its lowest in the bulk, so negative where it's bound", "methods_and_checks": ["r²SCAN relaxations, from a learned potential's search, with the other methods as single points on those structures, scaled to their own lattices. They're at 0 K, with one guest in a small periodic cell. A guest is kept to its named sort of site, in the bulk too, though it may prefer another. In our tests on 6 cases in conducting compounds, twice the area moved the lowest segregation energy by 0.03 eV on average (3% of the mean size, and at most 0.05 eV), and the change in the work of separation by 0.02 eV on average (2% of the mean size, and at most 0.03 eV). Harder searches on other potentials found a form over 0.05 eV lower, in the bulk or at the boundary, in 1 of 20 random cases, and on the faces in 1 of 20. The wider cells were of NiAl, RuAl and TiN, the searches were in those, ZrN and TaN, and neither had a silicide or an antisite. Too few measurements could be compared to pass or fail our segregation energies in conducting compounds. Against the only one, a loosely measured free energy in NiAl, r²SCAN bound the guest too strongly, by 438% of the measured size."], "members": [{"member": "Σ3 (112)[1-10] symmetric tilt boundary", "r²SCAN": -0.6, "PBEsol": -0.58, "RPBE": -0.53}, {"member": "Σ3 (111)[1-10] symmetric tilt boundary", "r²SCAN": -1.3, "PBEsol": -1.22, "RPBE": -1.17}, {"member": "Σ7 (321)[-111] symmetric tilt boundary", "r²SCAN": -1.33, "PBEsol": -1.28, "RPBE": -1.2}, {"member": "Σ5 (210)[001] symmetric tilt boundary", "r²SCAN": -1.37, "PBEsol": -1.29, "RPBE": -1.18}, {"member": "Σ9 (221)[1-10] symmetric tilt boundary", "r²SCAN": -1.77, "PBEsol": -1.64, "RPBE": -1.54}, {"member": "Σ5 (310)[001] symmetric tilt boundary", "r²SCAN": -1.57, "PBEsol": -1.48, "RPBE": -1.38}], "agreement": {"margin": 0.05, "all methods": {"on_each_member's_sign": {"agree": 6, "disagree": 0}, "on_each_pair's_order": {"agree": 12, "disagree": 0, "too_close_to_tell": 3}}, "PBEsol against r²SCAN": {"on_each_member's_sign": {"agree": 6, "disagree": 0}, "on_each_pair's_order": {"agree": 13, "disagree": 0, "too_close_to_tell": 2}, "mean_difference": 0.075, "mean_absolute_difference_as_percent_of_the_mean_size": 5.7, "mean_absolute_difference_in_changes_between_members_as_percent_of_their_mean_size": 10.0}, "RPBE against r²SCAN": {"on_each_member's_sign": {"agree": 6, "disagree": 0}, "on_each_pair's_order": {"agree": 12, "disagree": 0, "too_close_to_tell": 3}, "mean_difference": 0.157, "mean_absolute_difference_as_percent_of_the_mean_size": 11.8, "mean_absolute_difference_in_changes_between_members_as_percent_of_their_mean_size": 15.5}}}, {"quantity": "change in the ideal work of separation, in eV for each guest, when the boundary is parted into two free faces, with the guest in its lowest form on or just under either face", "methods_and_checks": ["r²SCAN relaxations, from a learned potential's search, with the other methods as single points on those structures, scaled to their own lattices. They're at 0 K, with one guest in a small periodic cell. A guest is kept to its named sort of site, in the bulk too, though it may prefer another. In our tests on 6 cases in conducting compounds, twice the area moved the lowest segregation energy by 0.03 eV on average (3% of the mean size, and at most 0.05 eV), and the change in the work of separation by 0.02 eV on average (2% of the mean size, and at most 0.03 eV). Harder searches on other potentials found a form over 0.05 eV lower, in the bulk or at the boundary, in 1 of 20 random cases, and on the faces in 1 of 20. The wider cells were of NiAl, RuAl and TiN, the searches were in those, ZrN and TaN, and neither had a silicide or an antisite. Too few measurements could be compared to pass or fail our changes to cohesion in conducting compounds. r²SCAN had the right sign for 0 of 2 guests that mechanical tests find to strengthen NiAl's boundaries, or for 2 of 2 with the guest left where the cut finds it. No other compound was checked."], "members": [{"member": "Σ3 (112)[1-10] symmetric tilt boundary", "r²SCAN": -1.84, "PBEsol": -1.71, "RPBE": -1.45}, {"member": "Σ3 (111)[1-10] symmetric tilt boundary", "note": "So its faces are metastable, and the value of a guest that disturbs them is unsure by up to about 0.7 eV.", "r²SCAN": -1.6, "PBEsol": -1.52, "RPBE": -1.26}, {"member": "Σ7 (321)[-111] symmetric tilt boundary", "r²SCAN": -0.54, "PBEsol": -0.45, "RPBE": -0.41}, {"member": "Σ5 (210)[001] symmetric tilt boundary", "note": "In r²SCAN, on the faces, the cell without the guest is magnetic, which may be an artefact.", "r²SCAN": -1.29, "PBEsol": -1.24, "RPBE": -1.03}, {"member": "Σ9 (221)[1-10] symmetric tilt boundary", "r²SCAN": -1.16, "PBEsol": -1.07, "RPBE": -0.96}, {"member": "Σ5 (310)[001] symmetric tilt boundary", "note": "In r²SCAN, on the faces, the cell without the guest is magnetic, which may be an artefact.", "r²SCAN": -1.17, "PBEsol": -1.1, "RPBE": -0.94}], "agreement": {"margin": 0.05, "all methods": {"on_each_member's_sign": {"agree": 6, "disagree": 0}, "on_each_pair's_order": {"agree": 14, "disagree": 0, "too_close_to_tell": 1}}, "PBEsol against r²SCAN": {"on_each_member's_sign": {"agree": 6, "disagree": 0}, "on_each_pair's_order": {"agree": 14, "disagree": 0, "too_close_to_tell": 1}, "mean_difference": 0.085, "mean_absolute_difference_as_percent_of_the_mean_size": 6.7, "mean_absolute_difference_in_changes_between_members_as_percent_of_their_mean_size": 5.9}, "RPBE against r²SCAN": {"on_each_member's_sign": {"agree": 6, "disagree": 0}, "on_each_pair's_order": {"agree": 14, "disagree": 0, "too_close_to_tell": 1}, "mean_difference": 0.258, "mean_absolute_difference_as_percent_of_the_mean_size": 20.4, "mean_absolute_difference_in_changes_between_members_as_percent_of_their_mean_size": 22.0}}}]}